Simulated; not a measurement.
{"formula": "Sc6NiPt5", "space_group": "Cmmm", "property": "electric field gradients and quadrupole couplings", "method": {"name": "r²SCAN", "program": "dft", "known_error": "These runs use's own PAW data, which differ from the ground state's."}, "notes": ["The gradients are for atoms at rest. Vzz is the tensor's principal value of largest size. A coupling is the size of eQVzz/h, for the isotope's tabulated quadrupole moment Q (Stone, IAEA, INDC(NDS)-0833, 2021). A site's number counts its element's sites in the structure's order.", "Spin–orbit coupling is left out, which can move the gradients at and beside Pt. In our tests it moved some heavy elements' by next to nothing, and Bi's in Bi₂Se₃ by over half."], "caution": "Some of these results are doubtful; see the notes after them.", "structure": {"cell": {"a": 4.613, "b": 13.868, "c": 6.531}, "sites": [["Sc", "4k", 0, 0, 0.2478], ["Sc", "8n", 0, 0.3353, 0.2479], ["Ni", "2b", 0.5, 0, 0], ["Pt", "2c", 0.5, 0, 0.5], ["Pt", "4i", 0, 0.1615, 0], ["Pt", "4j", 0, 0.1712, 0.5]], "relaxed_in": "r²SCAN", "starting_structure": "a calculated one from the Alexandria database"}, "values": {"sites": {"Sc1": {"Vzz_1e21_V_per_m2": -0.6, "asymmetry": 0.89, "isotope": "45Sc", "quadrupole_coupling_size_MHz": 3.17, "highest_NQR_line_MHz": 0.621}, "Sc2": {"Vzz_1e21_V_per_m2": 0.38, "asymmetry": 0.46, "isotope": "45Sc", "quadrupole_coupling_size_MHz": 2.02, "highest_NQR_line_MHz": 0.424}, "Ni": {"Vzz_1e21_V_per_m2": null}, "Pt1": {"Vzz_1e21_V_per_m2": -7.18, "asymmetry": 0.14, "Vzz_axis": "along c"}, "Pt2": {"Vzz_1e21_V_per_m2": 2.91, "asymmetry": 0.06, "Vzz_axis": "along c"}, "Pt3": {"Vzz_1e21_V_per_m2": 1.06, "asymmetry": 0.22, "Vzz_axis": "along c"}}}, "ground_state": {"method": "r²SCAN", "program": "dft", "energy_above_hull_meV_per_atom": 9, "magnetic_order": "none"}, "notes_on_the_results": {"notes": ["In 10²¹ V/m², Vzz comes out as +0.36 (asymmetry 0.98) at Ni. That isn't given as a value, since it changes much with the k-points.", "At Pt1, a coarser mesh of k-points changes the gradient by 11%.", "At Pt2, a coarser mesh of k-points changes the gradient by 13%.", "At Pt3, a coarser mesh of k-points changes the gradient by 17%.", "By Löwdin's projections in the DFT code, Pt1's d orbitals hold 9.04 electrons, and dxy + dx²−y² − (dxz + dyz)/2 − dz² is +0.03, with z along the axis of Vzz; Pt2's d orbitals hold 9.03 electrons, and dxy + dx²−y² − (dxz + dyz)/2 − dz² is −0.01, with z along the axis of Vzz; Pt3's d orbitals hold 9.06 electrons, and dxy + dx²−y² − (dxz + dyz)/2 − dz² is 0.00, with z along the axis of Vzz. These counts move charge from anions to cations, so they compare only between sites with like neighbours, and to about 0.03 electron. A positive imbalance makes Vzz more positive, but uneven p orbitals, which aren't counted, often outweigh it.", "The gradient at Pt1, Pt2 and Pt3 is what is left of large parts that cancel.", "At Sc1 and Sc2, a coarser mesh of k-points may change the gradient by up to a quarter, or by 0.04 × 10²¹ V/m² where it is small.", "We haven't compared a gradient at Pt1, Pt2 and Pt3 with measurement, so the known error doesn't cover it.", "Where the asymmetry is near 1, Vzz's sign and axis say little."]}, "run_times": {"this_property": ["r²SCAN single point with electric field gradients (12 atoms, 900 k-points): 3.0 min on 4 vCPUs (Intel Xeon).", "r²SCAN single point with electric field gradients on a coarser k-mesh as a check (12 atoms, 432 k-points): 1.8 min on 4 vCPUs (Intel Xeon).", "r²SCAN single point (12 atoms, 432 k-points): 17 s on 16 vCPUs (AMD EPYC).", "Together these used 24 vCPU-minutes."]}}